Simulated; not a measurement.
{"material": "amorphous Ge₄₁As₂₀Te₃₉", "nominal_atomic_percent": {"As": 20.0, "Ge": 41.0, "Te": 39.0}, "how_its_cells_were_made": "A learned potential (a NEP) cooled 6 melts of about 100 atoms (starting temperature 1200 K) at 0.7 K/ps, under 0.3 GPa, and another, PET-MAD, annealed them. VASP, in r²SCAN+rVV10 without spin, then relaxed each glass's atoms and volume at 0 K. The melts were cooled under a load, which was chosen to bring six trial glasses near their measured densities. So fast a quench leaves more disorder than a real glass has, and the composition may really crystallise or unmix.", "cells": 6, "density": {"method": "The volume that VASP's r²SCAN+rVV10 gave after the learned potential's quench.", "known_error": "It was about 4% under the measured density in 32 chalcogenide glasses and films.", "g_per_cm3": 5.33}, "thermal_conductivity": {"method": "Calculated by the harmonic theory of Allen and Feldman, in r²SCAN+rVV10 without spin, by our plane-wave PAW DFT code. That relaxed each cell's atoms again at its volume, to 0.003 eV/Å, and found its force constants by perturbation theory, at 300 eV and Γ. They were interpolated to 4×4×4 wavevectors, with the long-ranged forces of the Born charges. Those forces are left out in cells 1, 4 and 6, where the filled and empty levels at that k-point, which may be a defect's, lie within 0.5 eV, and the levels there are smeared by 0.05 eV. A mode's diffusivity sums its couplings to the others by the heat flux, and we gave that sum's delta function a Gaussian's standard deviation of 0.37 to 0.38 meV, which is four spacings of the lower half of the modes. The modes have Bose–Einstein statistics, and the structure is frozen at every temperature. Anharmonicity, the long free paths of sound waves, any electrons' heat and a film's interfaces are left out.", "known_error": "It usually reads low, and it failed its check on changes. For about 35 chalcogenide glasses and films at room temperature, it gave a median of about 0.75 of the measured value, and 0.6 to 1.15 for eight in ten. Most bulk selenides read about 0.7, as did Ge₂Sb₂Te₅, the best-measured film, while one laboratory's films and two Te-rich glasses mostly read high. It followed the changes among bulk Ge–Ga–Se glasses, but among like tellurides it did worse than assuming none. Other temperatures are unchecked, and many such glasses soften or crystallise below 600 K.", "numerical_tests": "In tests on about ten chalcogenide cells, another k-point moved the value at 300 K by up to 4%, and the recommended 500 eV by about 1% at most. Leaving out the Born charges' forces lowered it by 2 to 6%. VASP's force constants, with our own sum, gave 7% more in one cell. Twice the atoms moved GeSe₂'s by −1 ± 3%.", "at_300_k_w_per_m_k": 0.164, "its_standard_error_over_the_cells": 0.002, "by_cell_at_300_k_w_per_m_k": {"1": 0.157, "2": 0.16, "3": 0.166, "4": 0.168, "5": 0.16, "6": 0.172}, "thermal_diffusivity_at_300_k_mm2_per_s": 0.121, "by_temperature_w_per_m_k": {"100 K": 0.15, "150 K": 0.158, "200 K": 0.161, "250 K": 0.163, "300 K": 0.164, "400 K": 0.165, "500 K": 0.165, "600 K": 0.165}}, "minimum_thermal_conductivity": {"method": "Cahill and Pohl's formula, for comparison, with the speeds of sound from Voigt's averages of VASP's r²SCAN+rVV10 elastic constants. For those a learned potential proposed how the ions follow a strain.", "known_error": "It reads high. For about 35 chalcogenides, the value at 300 K was a median 1.3 times the measured one, and 1.1 to 2.1 for eight in ten. Such cells' Young's moduli average about 14% under the measured ones, so the speeds are probably a little low.", "longitudinal_and_transverse_speeds_km_per_s": [2.71, 1.5], "at_300_k_w_per_m_k": 0.33, "at_high_temperature_w_per_m_k": 0.33}, "thermodynamics": {"method": "Our harmonic sums over the same r²SCAN+rVV10 modes of our DFT code, at constant volume.", "known_error": "They weren't checked against measurements. They leave out anharmonicity, expansion, the glass transition and the configurational entropy.", "heat_capacity_j_per_g_k": {"100 K": 0.195, "150 K": 0.227, "200 K": 0.241, "250 K": 0.249, "300 K": 0.253, "400 K": 0.258, "500 K": 0.26, "600 K": 0.261}, "vibrational_entropy_at_300_k_j_per_k_and_mole_of_atoms": 42.9, "zero_point_energy_mev_per_atom": 23.8}, "vibrations": {"method": "Our sums over the same harmonic r²SCAN+rVV10 modes and Allen–Feldman diffusivities of our DFT code, with the cells pooled. A participation ratio is 1 where all atoms share a mode's energy equally.", "known_error": "They weren't checked against measurements. In four cells of various glasses, VASP's wavenumbers agreed within about 5 cm⁻¹ (root mean square). So small a cell describes the lowest band poorly, and overstates a localised mode's participation ratio.", "columns": ["per cent of the modes", "their mean diffusivity in mm²/s", "per cent of the conductivity at 300 K", "their mean participation ratio at Γ", "per cent of the infrared intensity at Γ, by the Born charges of cells 2, 3 and 5"], "by_wavenumber_per_cm": {"0 to 20": [1.7, 0.588, 8.6, 0.28, 0.8], "20 to 40": [8.4, 0.319, 22.9, 0.4, 3.6], "40 to 60": [13.0, 0.229, 25.4, 0.43, 5.7], "60 to 80": [13.1, 0.175, 19.5, 0.47, 6.2], "80 to 100": [10.0, 0.119, 10.0, 0.43, 6.6], "100 to 120": [5.8, 0.063, 3.1, 0.28, 6.8], "120 to 140": [5.6, 0.052, 2.4, 0.21, 11.1], "140 to 160": [5.9, 0.035, 1.7, 0.18, 9.9], "160 to 180": [6.2, 0.027, 1.4, 0.14, 10.2], "180 to 200": [6.6, 0.024, 1.2, 0.14, 10.5], "200 to 220": [8.5, 0.027, 1.8, 0.16, 12.1], "220 to 240": [7.5, 0.022, 1.3, 0.13, 8.7], "240 to 260": [5.7, 0.014, 0.6, 0.1, 5.6], "260 to 280": [2.1, 0.005, 0.1, 0.05, 2.1], "280 to 300": [0.1, 0.0, 0.0, 0.02, 0.1]}}, "dielectric_response": {"method": "Perturbation theory in r²SCAN+rVV10 by our DFT code, on one shifted k-point, with the ions' part from the harmonic modes at Γ. One soft mode can dominate that part in a cell, so these are medians over cells 2, 3 and 5.", "known_error": "These weren't checked against measurements, and defect levels in a quenched cell's gap can inflate them. In 99 chalcogenide cells the electronic constant was a median 6% above that of a method in VASP, and the static one 9%. In cells 2, 3 and 5, the program warned that the k-points may be too few for this response.", "electronic_dielectric_constant": 18.9, "static_dielectric_constant": 33.9, "mean_born_charges_e": {"As": -0.38, "Ge": 1.77, "Te": -1.66}}, "run_times": ["r²SCAN+rVV10 relaxation, perturbation theory and Allen–Feldman sums in our DFT code, 3 runs (100 atoms): 920 to 1,328 s each on 16 vCPUs (AMD EPYC, Intel Xeon).", "r²SCAN+rVV10 relaxation, perturbation theory with a field and Allen–Feldman sums in our DFT code, 3 runs (100 atoms): 776 to 1,303 s each on 16 vCPUs (AMD EPYC)."]}